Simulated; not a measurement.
{"formula": "SrGeSe3", "space_group": "P2_1/c", "property": "orbital make-up of the electronic states", "method": {"name": "r²SCAN+rVV10, with Löwdin's projections of the states", "program": "our DFT code", "known_error": "In our tests on 61 crystals, our DFT code and VASP agreed within 0.05 eV on a centre and 1 point on a share nine times in ten, but another choice of orbitals often changes a share by 10 to 60% of itself, and typically moves a centre by 0.1 eV, or by 0.3 for an early metal's d and 0.7 for a metal's p."}, "notes": ["Our DFT code projects the states on free atoms' orbitals, made orthogonal by Löwdin's method, and our own script averages over energy, so counts and shares are approximate.", "A shell's centre is the mean energy of the middle 80% of its filled states, over all its element's atoms, and its marks are the means around their 10% and 90% points. Its count includes its share of the bonds, so a formally empty shell has one too.", "Energies are from the valence-band top, and states are counted down to −17 eV. A shell may have gaps between its marks, so its centre is a mean and needn't be a level. Weight in a distant band can pull a mark far out, and the centre too.", "The shares of the highest filled and the lowest empty state are means over any states that are degenerate with them. Those within 0.3 eV can differ, since a flatter band nearby can outweigh that state.", "The rest of the states lies in shells that aren't named, such as most elements' outer s, or in no orbital, as between the atoms. Most metals' empty p shells aren't projected on, so their neighbours' counts and shares take in part of that weight.", "The empty d shell of Sr is projected on for the shares, and not for the counts.", "The d shell of Sr is wide enough to take in part of the neighbours' states, so its weight in the filled states can be too high.", "These states are calculated without spin–orbit coupling, which would split Se 4p."], "caution": "The crystal's structure or ground state is in some doubt; see the notes after the results.", "structure": {"cell": {"a": 9.452, "b": 6.203, "c": 11.971, "beta": 129.88}, "sites": [["Sr", "4e", 0.0332, 0.2358, 0.148], ["Ge", "4e", 0.4889, 0.6844, 0.9066], ["Se", "4e", 0.1842, 0.7165, 0.21], ["Se", "4e", 0.2158, 0.1999, -0.0063], ["Se", "4e", 0.5043, 0.7004, 0.1149]], "relaxed_in": "r²SCAN+rVV10", "starting_structure": "a calculated one from the Alexandria database"}, "values": {"filled_shells": {"Ge 4s": {"electrons_per_atom": 1.3, "centre_eV": -9.45, "lower_mark_eV": -14.5, "upper_mark_eV": -5.5}, "Ge 4p": {"electrons_per_atom": 2.2, "centre_eV": null, "lower_mark_eV": null, "upper_mark_eV": -1.9}, "Se 4p": {"electrons_per_atom": 4.7, "centre_eV": -2.24, "lower_mark_eV": -5.3, "upper_mark_eV": -0.6}}, "shares_within_0.3_eV_of_the_valence_band_top_percent": {"Se 4p": 91, "Sr 4d": 4, "Ge 4p": 2, "the rest": 3}, "shares_within_0.3_eV_of_the_conduction_band_bottom_percent": {"Se 4p": 37, "Ge 4s": 29, "Ge 4p": 11, "Sr 4d": 9, "the rest": 14}, "shares_of_the_highest_filled_state_percent": {"Se 4p": 95, "Ge 4p": 2, "Sr 4d": 1, "the rest": 3}, "shares_of_the_lowest_empty_state_percent": {"Se 4p": 32, "Ge 4s": 30, "Ge 4p": 11, "Sr 4d": 9, "the rest": 17}}, "ground_state": {"method": "r²SCAN+rVV10", "program": "our DFT code", "energy_above_hull_meV_per_atom": 77, "magnetic_order": "none"}, "notes_on_the_results": {"notes": ["Part of Ge 4p lies far down, among the s bands, which pull its lower mark down to −12.9 eV, and can pull its centre too, which comes out at −5.70 eV, so neither is given as a value.", "The remaining notes are on the crystal's structure and ground state.", "At its size, the gap in r²SCAN+rVV10 is typically 20 to 40% too narrow, by our tests, and can be under half the real one."]}, "run_times": {"this_property": ["Our DFT code, r²SCAN+rVV10 single point with density of states, 2 runs (20 atoms, 80 k-points, 324-point k-mesh for the density of states): 2.0 min each on 16 vCPUs (Intel Xeon).", "Of these, the runs added for the analysis of the shells (methods run: r²SCAN+rVV10) used 32 vCPU-minutes.", "Of these, the runs added for the analysis of the band edges (methods run: r²SCAN+rVV10) used 33 vCPU-minutes.", "A calculation may also rest on runs that weren't added for it."]}}